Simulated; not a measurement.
{"formula": "PuBr5Cl", "space_group": "Cm", "property": "Bader charges", "method": {"name": "r²SCAN+rVV10, with Bader's analysis of the density", "program": "our DFT code", "known_error": "In our tests on over 100 crystals, our DFT code's and VASP's mean charges of an element differed by 0.01 e in the median, and by about 0.3 e at most, in perchlorates, where our DFT code's match a calculation with all the electrons."}, "notes": ["Sites are numbered by element in the order of the structure's list, and are given only where an element's atoms differ by 0.05 e or more.", "A Bader charge is not an oxidation state: in a salt it's usually smaller, and in an alloy it also counts how the atoms share the space.", "Our own script averages the atoms' charges, and gives any maximum of the density on a bond between two like atoms of a non-metal or metalloid to those atoms.", "Electrons between the atoms, as in an electride, count as an atom's unless the density has a maximum there.", "The values leave out spin–orbit coupling.", "The remaining notes are on the crystal's structure and ground state.", "A partly filled 5f shell has several states in r²SCAN, and a calculation can end in one that is up to 0.1 eV per atom above the lowest, with another gap and another ranking of the magnetic orders. An order of the 5f electrons can distort a crystal far more here than it really does: in our tests it strained a cubic one by 3.5%.", "r²SCAN+rVV10 can give a metal moments that are too large, or that the real one lacks, and can choose the wrong order."], "caution": "The crystal's structure or ground state is in some doubt; see the notes after the results.", "structure": {"cell": {"a": 13.298, "b": 5.283, "c": 14.062, "beta": 106.51}, "sites": [["Pu", "2a", 0, 0, 0], ["Pu", "2a", 0.3491, 0, 0.5237], ["Br", "2a", 0.0245, 0, 0.8092], ["Br", "2a", 0.1945, 0, 0.609], ["Br", "2a", 0.2032, 0, 0.0975], ["Br", "2a", 0.4903, 0, 0.4239], ["Br", "2a", 0.5163, 0, 0.7027], ["Br", "2a", 0.9406, 0, 0.164], ["Br", "4b", 0.2101, 0.2484, 0.3444], ["Br", "4b", 0.2971, 0.2525, 0.8831], ["Cl", "2a", 0.5425, 0, 0.9927], ["Cl", "2a", 0.8774, 0, 0.5607]], "relaxed_in": "r²SCAN+rVV10", "starting_structure": "a calculated one from the Alexandria database"}, "values": {"mean_charges_e": {"Pu": 2.08, "Br": -0.29, "Cl": -0.64}, "charges_of_unlike_sites_e": {"Br1": -0.26, "Br2": -0.46, "Br3": -0.46, "Br4": -0.44, "Br5": -0.3, "Br6": -0.47, "Br7": -0.12, "Br8": -0.13}, "mean_basin_volumes_Å3": {"Pu": 18.7, "Br": 36.0, "Cl": 29.9}}, "ground_state": {"method": "r²SCAN+rVV10", "program": "our DFT code", "energy_above_hull_meV_per_atom": 130, "magnetic_order": "antiferromagnetic"}, "notes_on_the_results": {"notes": ["The basins leave out 4% of the cell, where the density is under 0.001 electrons per bohr³.", "The remaining notes are on the crystal's structure and ground state.", "The crystal's relaxation began in space group Imm2 with 7 atoms in the primitive cell, and didn't keep that symmetry.", "The ground state's moments on plutonium are the spins alone, without the orbital moments that spin–orbit coupling brings. The real moments on plutonium, and their order, may be quite different, or they may vanish.", "Against the structure on which the magnetic orders were first compared, the lowest one's relaxation strains the crystal by up to 3.0% and shifts atoms by up to 2.11 Å.", "r²SCAN puts the filled 5f levels of plutonium too high and the empty ones too low, which can close a gap. Such salts are usually insulators, so the real crystal may well have a gap.", "Spin–orbit coupling takes the ground state's density of states at the Fermi level from 0.22 to 0.26 per eV per atom."]}, "run_times": {"this_property": ["Our DFT code, r²SCAN+rVV10 single point with Bader charges (28 atoms, 96 k-points, spin-polarised): 19 min on 16 vCPUs (Intel Xeon)."]}}